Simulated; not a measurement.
{"formula": "Cu3O2(AsF6)", "space_group": "C2/m", "property": "phonon spectrum", "method": {"name": "harmonic phonons by finite displacements in r²SCAN+rVV10", "program": "Our DFT code for the forces and phonopy 4.13 for the interpolation, with our own scripts for the force constants and sums", "known_error": "In our tests of r²SCAN, 11 of 136 crystals with a measured structure had an imaginary mode, and in 7 crystals whose lowest mode was at 20i to 73i cm⁻¹, VASP's lay within 9 cm⁻¹ of it."}, "notes": ["The electrons are smeared by 0.15 eV, which weakens any anomaly that comes from the Fermi surface.", "The zone's boundary is listed only where a wave doubles the cell.", "r²SCAN can invent an imaginary mode in a magnetic metal: in our test it gave a stable ferromagnet (hcp Co) a large one, in two programs.", "The k-points can move a metal's low modes far: in our tests a denser mesh raised one by half in one metal, and made a large imaginary one real in another.", "The spectrum is that of this magnetic state, and weak moments that the real metal lacks could hide an instability.", "A negative frequency is an imaginary one.", "Wavevectors q are in the reciprocal axes of the conventional cell.", "The remaining notes are on the crystal's structure and ground state.", "r²SCAN binds monovalent Cu in oxides too weakly against divalent Cu and the metal, by about 0.1 eV for each Cu atom in our test against measurement. So it makes Cu₂O unstable against CuO and Cu, though the real one is stable.", "Without a U, r²SCAN+rVV10 can turn an insulating oxide or halide with moments into a metal.", "r²SCAN+rVV10 can give a metal moments that are too large, or that the real one lacks, and can choose the wrong order."], "caution": "Some of these results are doubtful; see the notes after them.", "structure": {"cell": {"a": 10.561, "b": 6.107, "c": 5.088, "beta": 91.48}, "sites": [["Cu", "2a", 0, 0, 0], ["Cu", "4e", 0.25, 0.25, 0], ["As", "2d", 0, 0.5, 0.5], ["O", "4i", 0.1642, 0, 0.9465], ["F", "4i", 0.4138, 0, 0.1999], ["F", "8j", 0.1001, 0.2985, 0.3813]], "relaxed_in": "r²SCAN+rVV10", "starting_structure": "a calculated one from the Alexandria database"}, "values": {"has_imaginary_modes": null, "highest_frequency_cm-1": 784, "optical_frequencies_at_gamma_cm-1": [-36, 55, 67, 69, 76, 80, 86, 88, 93, 178, 178, 197, 220, 223, 235, 240, 342, 349, 351, 361, 370, 371, 427, 530, 538, 610, 619, 630, 641, 664, 667, 740, 784], "frequencies_at_zone_boundary_cm-1": {"q = (1, 0, 0)": [-8, 18, 37, 44, 52, 59, 68, 74, 79, 89, 121, 129, 147, 160, 221, 225, 225, 228, 281, 344, 348, 351, 360, 368, 370, 372, 533, 552, 610, 610, 631, 669, 671, 721, 725, 753], "q = (0, 0, 1/2)": [-8, 47, 48, 48, 50, 55, 66, 75, 81, 83, 89, 90, 179, 180, 196, 222, 231, 240, 251, 341, 345, 351, 368, 369, 372, 428, 533, 556, 600, 616, 632, 643, 663, 663, 740, 784], "q = (1/2, 1/2, 1/2)": [-2, 30, 39, 44, 47, 60, 69, 77, 79, 84, 123, 123, 132, 155, 200, 224, 232, 240, 278, 340, 344, 349, 351, 370, 374, 379, 518, 555, 620, 631, 652, 660, 674, 699, 706, 772], "q = (1, 0, 1/2)": [5, 28, 42, 44, 56, 60, 61, 65, 76, 86, 121, 128, 128, 163, 225, 226, 233, 244, 281, 339, 339, 351, 359, 372, 376, 382, 518, 538, 625, 628, 631, 669, 674, 724, 725, 752], "q = (1/2, 1/2, 0)": [24, 30, 44, 46, 48, 54, 62, 64, 83, 91, 122, 127, 144, 151, 197, 222, 227, 232, 280, 342, 348, 351, 356, 359, 370, 375, 530, 553, 607, 630, 647, 667, 675, 696, 708, 771]}, "dispersion_cm-1": {"(ζ, 0, 0)": {"ζ = 0": [-36, 0, 0, 0, 55, 67, 69, 76, 80, 86, 88, 93, 178, 178, 197, 220, 223, 235, 240, 342, 349, 351, 361, 370, 371, 427, 530, 538, 610, 619, 630, 641, 664, 667, 740, 784], "ζ = 1/2*": [2, 21, 30, 31, 52, 64, 68, 77, 79, 85, 97, 105, 161, 173, 222, 223, 229, 233, 243, 343, 350, 351, 359, 371, 371, 398, 532, 545, 611, 613, 632, 664, 667, 682, 733, 774], "ζ = 1": [-8, 18, 37, 44, 52, 59, 68, 74, 79, 89, 121, 129, 147, 160, 221, 225, 225, 228, 281, 344, 348, 351, 360, 368, 370, 372, 533, 552, 610, 610, 631, 669, 671, 721, 725, 753]}, "(0, ζ, 0)": {"ζ = 0": [-36, 0, 0, 0, 55, 67, 69, 76, 80, 86, 88, 93, 178, 178, 197, 220, 223, 235, 240, 342, 349, 351, 361, 370, 371, 427, 530, 538, 610, 619, 630, 641, 664, 667, 740, 784], "ζ = 1/2*": [5, 33, 41, 44, 50, 62, 64, 66, 81, 90, 101, 134, 142, 166, 191, 222, 230, 232, 284, 341, 349, 350, 351, 360, 371, 374, 529, 553, 613, 628, 659, 665, 668, 685, 713, 772], "ζ = 1": [-8, 18, 37, 44, 52, 59, 68, 74, 79, 89, 121, 129, 147, 160, 221, 225, 225, 228, 281, 344, 348, 351, 360, 368, 370, 372, 533, 552, 610, 610, 631, 669, 671, 721, 725, 753]}, "(0, 0, ζ)": {"ζ = 0": [-36, 0, 0, 0, 55, 67, 69, 76, 80, 86, 88, 93, 178, 178, 197, 220, 223, 235, 240, 342, 349, 351, 361, 370, 371, 427, 530, 538, 610, 619, 630, 641, 664, 667, 740, 784], "ζ = 1/4*": [18, 20, 35, 36, 51, 56, 66, 68, 80, 85, 88, 99, 179, 179, 196, 223, 230, 233, 246, 344, 344, 351, 367, 369, 370, 428, 532, 546, 606, 617, 631, 642, 664, 665, 740, 784], "ζ = 1/2": [-8, 47, 48, 48, 50, 55, 66, 75, 81, 83, 89, 90, 179, 180, 196, 222, 231, 240, 251, 341, 345, 351, 368, 369, 372, 428, 533, 556, 600, 616, 632, 643, 663, 663, 740, 784]}}, "density_of_states": {"bin_width_cm-1": 40, "percent_of_modes": [6, 16, 9, 4, 4, 10, 2, 1, 10, 9, 1, 0, 0, 5, 0, 7, 8, 3, 2, 3], "percent_imaginary": 1.4}, "mean_frequency_cm-1": null, "zero_point_energy_meV_per_atom": null, "vibrational_entropy_J_per_K_mol_atoms": null, "isochoric_heat_capacity_J_per_K_mol_atoms": null}, "ground_state": {"method": "r²SCAN+rVV10", "program": "our DFT code", "energy_above_hull_meV_per_atom": 166, "magnetic_order": "ferromagnetic", "kind_of_order_is_decided_in_this_method": false}, "notes_on_the_results": {"notes": ["The force constants are from frozen waves at 6 distinct wavevectors, on a superlattice that is at least 10 Å across. The softest waves were calculated again with more k-points. One more wave was calculated, where the interpolation was imaginary. One further wave was calculated apart, and the interpolation doesn't use it.", "It isn't settled whether any mode is imaginary. The lowest calculated mode is 36i cm⁻¹ at Γ. That mode's stiffness is within the calculation's noise of zero. It has 100% of its kinetic energy on F. F moves furthest.", "The sums over the modes don't count as values, since they need every mode to be real, which is in doubt. With every imaginary mode, which is 1.4% of all, taken as a real one of the same size, the sums over the zone give a mean frequency of 312 cm⁻¹, a zero-point energy of 58.0 meV per atom, and at 298 K an entropy of 28.7 and a heat capacity of 19.7 J/(K·mol of atoms). The lowest gap in the spectrum runs from 428 to 518 cm⁻¹.", "It's calculated as a metal, without LO–TO splitting, so if the real crystal has a gap, the top of each band of modes may be too low.", "The forces are those of its calculated ferromagnetic order at 0 K.", "The dispersion's lines are in the reciprocal axes of the conventional cell, and run from Γ up to the wave that doubles the primitive cell. A point with * is interpolated, which is least sure for the lowest branches, and can make a real mode imaginary. Here the interpolation may well make the lowest modes too soft.", "The remaining notes are on the crystal's structure and ground state.", "The magnetic order is undecided, since the lowest states are too close to rank with confidence."]}, "run_times": {"this_property": ["Our DFT code, r²SCAN+rVV10 single point, 176 runs (spin-polarised): from 25 s (12 atoms, 384 k-points) to 6.2 min (24 atoms, 480 k-points) on 16 vCPUs, summing to 5.8 h.", "phonopy, phonon spectrum and thermal properties from given force constants (12 atoms): 2 s on 4 vCPUs (Intel Xeon).", "phonopy, phonon density of states from given force constants (12 atoms): 2 s on 4 vCPUs (Intel Xeon).", "phonopy, phonon dispersion from given force constants (12 atoms): 2 s on 4 vCPUs (Intel Xeon).", "Together these used 93 vCPU-hours."]}}